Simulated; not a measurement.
{"formula": "BaAu6Ga", "space_group": "R-3m", "property": "plasma frequency and Fermi velocity", "method": {"name": "r²SCAN", "program": "The DFT code and BoltzTraP2 26.3.1", "known_error": "In our tests on 28 metals, its plasma frequencies missed the measured ones by 13% in the median and were mostly too high, most of all in the magnets Fe and FeSn, at 1.7 and 2.6 times the measured."}, "notes": ["BoltzTraP2 interpolated the bands from 396 irreducible k-points. The sums over the Fermi surface are at 300 K, without spin–orbit coupling. The plasma frequency is Drude's, unscreened. All electrons are taken to have one mean free path λ, which isn't calculated. Correlations that make electrons heavier are left out."], "structure": {"cell": {"a": 6.914, "c": 13.107}, "sites": [["Ba", "3a", 0, 0, 0], ["Au", "18h", 0.1326, 0.8674, 0.2304], ["Ga", "3b", 0, 0, 0.5]], "relaxed_in": "r²SCAN", "starting_structure": "a calculated one from the Alexandria database"}, "values": {"plasma_frequency_eV": 4.05, "rms_fermi_velocity_1e5_m_per_s": 7.82, "resistivity_times_mean_free_path_1e-16_ohm_m2": 25.2, "lowest_plasma_frequency_eV": 2.12, "highest_plasma_frequency_eV": 4.72, "resistivity_times_mean_free_path_along_best_axis_1e-16_ohm_m2": 18.7, "resistivity_times_mean_free_path_along_worst_axis_1e-16_ohm_m2": 82.4}, "ground_state": {"method": "r²SCAN", "program": "dft", "energy_above_hull_meV_per_atom": 48, "magnetic_order": "none"}, "notes_on_the_results": {"notes": ["The plasma frequency is 4.72 eV in the ab plane and 2.12 along c, with a root mean square of 4.05. On their own k-mesh, these sums have 0.23 states per eV and atom at the Fermi level.", "The resistivity times λ is 18.7 × 10⁻¹⁶ Ω m² in the ab plane and 82.4 along c, with a harmonic mean of 25.2."]}, "run_times": {"this_property": ["r²SCAN single point with band energies (8 atoms, 7×7×7 k-mesh, bands at 58 k-points): 23 s on 4 vCPUs (AMD EPYC).", "r²SCAN single point with band energies, 4 runs (8 atoms, 7×7×7 k-mesh): from 14 s (bands at 396 k-points) to 21 s (bands at 320 k-points) on 16 vCPUs (AMD EPYC), summing to 70 s.", "BoltzTraP2, band interpolation and Boltzmann transport, 3 runs (8 atoms, 4 bands): from 7 s (396 irreducible k-points) to 9 s (146 irreducible k-points) on 4 vCPUs (AMD EPYC), summing to 24 s.", "Together these used 22 vCPU-minutes."]}}